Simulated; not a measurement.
{"title": "HF adding across the Si–N back bond (to *NH) of (*N)₂(*NH)SiF, with H₂O as the proton's relay, on β-Si₃N₄(0001) with 6.0 NH₂ and 6.0 NH per nm² (strained by +4%)", "sort": "addition across a back bond", "process": "chemical etching, by neutral molecules or atoms in a vacuum, with no ions, light or solvent", "equation": "(*N)₂(*NH)SiF + HF(g) + H₂O(g) → (*N)₂SiF₂···*NH₂ + H₂O(g)", "notation": "A star marks an atom that is bound to the rest of the solid, a dot a dangling bond, and (g) one molecule or atom in the gas.", "surface": "β-Si₃N₄(0001) with 6.0 NH₂ and 6.0 NH per nm². The slab was stretched by 4% along both directions of its plane, and its held atoms kept their heights. On the reacting Si atom, F took the place of NH₂.", "molecules": ["HF, hydrogen fluoride", "H₂O, water"], "series": [{"series": "A molecule breaks one of a surface atom's bonds (the etchant: HF; the surface: β-Si₃N₄(0001) with 6.0 NH₂ and 6.0 NH per nm²; the site: 1; the bond: to *NH (a back bond); the atom's end groups: F; the atom's bonds to the solid: 3; the strain, in %: 4)", "what_changes": "the proton's relay", "here": "H₂O"}, {"series": "A molecule breaks one of a surface atom's bonds (the etchant: HF; the proton's relay: H₂O; the surface: β-Si₃N₄(0001) with 6.0 NH₂ and 6.0 NH per nm²; the site: 1; the bond: to *NH (a back bond); the atom's end groups: F; the atom's bonds to the solid: 3)", "what_changes": "the strain, in %", "here": "4"}], "method": {"slab": "The slab was cut from the bulk crystal, with five atomic planes. Its lowest layers are held at the bulk's places, and their cut bonds are capped with H. Its top was annealed with the learned potential PET-MAD-S 1.6, and r²SCAN+rVV10 then chose among several forms. For this record DFT relaxed all but the 60 held atoms of the slab's 157 (Si₄₅N₆₈H₄₃F), in a periodic cell of 13.68 by 13.68 Å at 120° (1.62 nm²) that is 25 Å high. The cell's sides and the held atoms' places were set beforehand, with our DFT code, another plane-wave PAW code.", "dft": "Plane-wave PAW DFT in VASP 6.6.1, with a cutoff of 500 eV, the Γ point alone, Gaussian smearing of 0.01 eV and a dipole correction. Each gas is one molecule in a box, at the same cutoff. The PAW datasets are VASP's F_GW_new, H_GW, N_GW_new, O_GW_new and Si, whose projectors are applied in real space on slabs. Structures were converged on r²SCAN+rVV10's own forces, to 0.03 eV/Å unless a doubt says otherwise, by our optimiser, in which a learned potential only chooses the next point. Each energy is then a single point from a fresh start, with its total moment held at a whole number. Where a closed shell on a slab had orbitals that polarise easily, or a narrow gap, a start with opposed moments was tried too, and a triplet if that won, if the gap was narrow or, in r²SCAN+rVV10, if one atom had filled and empty levels close together. A molecule with a small gap was tried at other total moments. Other methods began from r²SCAN+rVV10's moments, and on a slab kept an open shell's total. The lowest state is given, and that search can miss a lower one. The values in HSE06-D3(BJ), rev-vdW-DF2 and RPBE are such single points on r²SCAN+rVV10's structures, and not those methods' own minima or saddles. RPBE has no dispersion term, so can put a state that dispersion binds, as it does a large adsorbed molecule, far too high. Short launches in RPBE start each run, seed its spins, and print the charges of r²SCAN+rVV10's orbitals, which they then hold still. Their energies and forces, of which VASP can warn, aren't used. HSE06's exact exchange is on VASP's coarser grid (PRECFOCK = Fast), which by an estimate puts about 1% of such cases off by 0.02 to 0.05 eV, or over 10% of a small value.", "search": "Paths were searched with the potential PET-MAD (PET-MAD-S 1.6, learned from r²SCAN without spin), with D3(BJ) added. From 1 choice of reacting atoms it relaxed 179 poses with the bonds half made, tried to climb from 28 of them to saddles, and drove the bonds from 42 other starts, and found 3 paths, repeats included. 3 of the lowest paths were then tried in DFT. The record gives one that runs downhill from the gas if there is one, and otherwise the lowest, preferring those without side reactions. Each saddle has a negative curvature in DFT, and was followed down on both sides. A lower path, or another reaction altogether, may exist. Any barrier between the gas and the path's start wasn't searched for in DFT. Beside those counts, a second search from 40 new starts, with another learned potential, offered DFT one further path. The path that is given came from it. The lowest product was also sought by a second search, from new starts. Adsorbed forms were then sought again, by 350 relaxations on PET-MAD, this time also keeping those in which a proton passes to a base. Some began on the nearby NH₂ groups, which was only tried for hydrogen halides. DFT relaxed 4 of the new forms, which gave the adsorbed complex.", "clusters": "A value “on a cluster” is the slab's in HSE06-D3(BJ), plus the named method's less HSE06-D3(BJ)'s on H11F2N3OSi2, which is cut from each structure around the reacting atoms, with H on its 7 cut bonds. A gas is its own cluster. Those runs are PySCF's, all-electron and scalar-relativistic (X2C), with density fitting and no counterpoise correction. The functionals are in x2c-TZVPPall with added diffuse functions, and the VV10 and rVV10 terms are evaluated on densities that were converged without them. CCSD(T) is on restricted Hartree–Fock orbitals in x2c-TZVPPall, with a frozen core, and without the empty natural orbitals that MP2 and HSE06 hardly fill. MP2 adds those orbitals and the step to x2c-QZVPPall with diffuse functions, without extrapolating. Whatever the cluster leaves out, such as most of a molecule's binding by dispersion, stays the hybrid's. In six steps of deposition, ωB97M-V's values on a cluster lay a mean 0.07 eV (6%) from its values on the whole slab in our DFT code, mostly binding more, and 0.19 eV (25%) for one adsorption.", "zero_point_terms": "They are harmonic, from the vibrations of 12 atoms at and around the reacting bonds, with all the others held. DFT's are from central differences of 0.03 Å, which soften the turning of an X–H, so that a free H₂'s or HF's reads up to about 200i cm⁻¹. "}, "known_errors": ["Where 17 saddles from the same search were set against experiments, mostly for small molecules on silicon and metals, r²SCAN+rVV10's energy from the gas was off by 0.38 eV on average (70% of their mean size), and too low in 16. Against seven measured activation energies of eliminations from silanes, halodisilanes and germanes in the gas, r²SCAN+rVV10 with zero-point terms was off by 0.18 eV on average (8%), and missed our mark on the changes between like reactions (0.28 eV off, or about 100% of their mean size). On those molecules ωB97M-V (7%) and CCSD(T) (5%) met our marks. The highest step of one atom's removal didn't predict the measured activation energies of eight whole etches of Si and SiO₂, and missed our mark. Three of those, all by halogens or their atoms, had a stage for which no path to a stable product was found, and the other five were off by 0.8 eV on average (about 80%). These checks, and any counts of repeated searches, are from calculations in our DFT code, another code. The quickest 26 of 28 steps that were searched afresh in both codes had the same sort of outcome, though in one a search found only a part of the path. Their r²SCAN+rVV10 barriers and other energies differed by a mean 0.018 eV (under 2%), and by at most 0.05 eV but for two reaction energies (0.13 and 0.28 eV), whose searches probably found different products. The other 2 weren't compared.", "In a random 44 steps with a whole barrier, a harder search from another seed moved that by a mean 0.04 eV (3%), and lowered no highest saddle by over 0.05 eV, but in two it found only a barrier 0.3 or 0.5 eV (5 or 48%) higher. Of eight with a partial or stray path, it lowered one by 1.05 eV (75% of those barriers' mean). Of 11 with no barrier, it gave a saddle in one. ", "Energies are electronic ones, extrapolated to no smearing, with no zero-point, thermal or entropy terms and no spin–orbit coupling. They hold for this slab and coverage, and the slab's size wasn't varied for this case.", "A lower adsorbed form may still lie nearby. "], "doubts": ["The crystal's own narrow channels run straight through the slab, to its held back."], "reacting_bonds": {"mechanism_searched": "The reacting Si atom gains F, and its N gains H. The proton goes by way of H₂O, which takes it and gives up one of its own. The learned potential found no product in which those two stay apart, so they may keep a dative bond (···).", "site_and_mechanism": "by a relay", "bonds_to_form": ["Si85–F158", "O160–H159", "N99–H161"], "bonds_to_break": ["F158–H159", "O160–H161"], "bonds_free_to_break_or_stay": ["Si85–N99"]}, "outcome": "One saddle was found on the path. The step's largest rise is from the adsorbed complex to the products apart.", "values": [{"quantity": "barrier, for a part of the step", "definition": "The energy of the saddle less that of the adsorbed complex. The path itself starts 0.25 eV above the latter, and no barrier between those two was calculated.", "eV": {"r²SCAN+rVV10": 1.33, "CCSD(T) on a cluster": 1.59, "HSE06-D3(BJ)": 1.38, "rev-vdW-DF2": 1.26, "RPBE": 1.33, "ωB97M-V on a cluster": 1.49}, "agreement": "The slab's 3 methods with dispersion span 0.12 eV, or 9% of r²SCAN+rVV10's value.", "zero_point_term_to_add_eV": {"r²SCAN+rVV10": -0.08}}, {"quantity": "saddle's energy from the gas, for a part of the step", "definition": "The energy of the saddle less that of the reactants apart. It's negative where the saddle lies below the gas's level.", "eV": {"r²SCAN+rVV10": -0.11, "CCSD(T) on a cluster": 0.31, "HSE06-D3(BJ)": 0.08, "rev-vdW-DF2": -0.05, "RPBE": 0.66, "ωB97M-V on a cluster": 0.19}, "agreement": "The slab's 3 methods with dispersion disagree on the sign, and span 0.19 eV, or 173% of r²SCAN+rVV10's value. RPBE, without dispersion, has the opposite sign to r²SCAN+rVV10. CCSD(T) on a cluster has the opposite sign to r²SCAN+rVV10. ωB97M-V on a cluster has the opposite sign to r²SCAN+rVV10.", "zero_point_term_to_add_eV": {"r²SCAN+rVV10": 0.08}}, {"quantity": "reverse barrier, for a part of the step", "definition": "The energy of the saddle less that of the path's end.", "eV": {"r²SCAN+rVV10": 0.63, "CCSD(T) on a cluster": 0.73, "HSE06-D3(BJ)": 0.56, "rev-vdW-DF2": 0.5, "RPBE": 0.28, "ωB97M-V on a cluster": 0.71}, "agreement": "The slab's 3 methods with dispersion span 0.13 eV, or 21% of r²SCAN+rVV10's value.", "zero_point_term_to_add_eV": {"r²SCAN+rVV10": -0.16}}, {"quantity": "largest rise", "definition": "Each method's own largest rise from one state to a later one, between the reactants and the products, among the states that it calculated. In r²SCAN+rVV10 it's from the adsorbed complex to the products apart.", "eV": {"r²SCAN+rVV10": 1.37, "CCSD(T) on a cluster": 1.59, "HSE06-D3(BJ)": 1.39, "rev-vdW-DF2": 1.33, "RPBE": 1.33, "ωB97M-V on a cluster": 1.49}, "agreement": "The slab's 3 methods with dispersion span 0.06 eV, or 4% of r²SCAN+rVV10's value.", "zero_point_term_to_add_eV": {"r²SCAN+rVV10": -0.02}}, {"quantity": "adsorption energy", "definition": "The energy of the adsorbed complex less that of the reactants apart. It's negative where the gas binds, before it reacts. Only places near the reacting sites were searched.", "eV": {"r²SCAN+rVV10": -1.45, "CCSD(T) on a cluster": -1.28, "HSE06-D3(BJ)": -1.3, "rev-vdW-DF2": -1.3, "RPBE": -0.66, "ωB97M-V on a cluster": -1.3}, "agreement": "The slab's 3 methods with dispersion agree on the sign, and span 0.15 eV, or 10% of r²SCAN+rVV10's value. RPBE, without dispersion, has the same sign as r²SCAN+rVV10.", "zero_point_term_to_add_eV": {"r²SCAN+rVV10": 0.16}}, {"quantity": "reaction energy", "definition": "The energy of the products apart less that of the reactants apart. It's negative where the step releases energy. The surface after was relaxed from this path's end, and may not be in its lowest form.", "eV": {"r²SCAN+rVV10": -0.07, "CCSD(T) on a cluster": 0.13, "HSE06-D3(BJ)": 0.09, "rev-vdW-DF2": 0.02, "RPBE": 0.52, "ωB97M-V on a cluster": 0.06}, "agreement": "The slab's 3 methods with dispersion disagree on the sign, and span 0.16 eV. RPBE, without dispersion, has the opposite sign to r²SCAN+rVV10. CCSD(T) on a cluster has the opposite sign to r²SCAN+rVV10. ωB97M-V on a cluster has the opposite sign to r²SCAN+rVV10.", "zero_point_term_to_add_eV": {"r²SCAN+rVV10": 0.14}}, {"quantity": "reaction energy before anything leaves", "definition": "The energy of the path's end less that of the reactants apart.", "eV": {"r²SCAN+rVV10": -0.74, "CCSD(T) on a cluster": -0.42, "HSE06-D3(BJ)": -0.48, "rev-vdW-DF2": -0.55, "RPBE": 0.39, "ωB97M-V on a cluster": -0.52}, "agreement": "The slab's 3 methods with dispersion agree on the sign, and span 0.26 eV, or 35% of r²SCAN+rVV10's value. RPBE, without dispersion, has the opposite sign to r²SCAN+rVV10.", "zero_point_term_to_add_eV": {"r²SCAN+rVV10": 0.25}}, {"quantity": "desorption energy of what leaves", "definition": "The energy of the products apart less that of the path's end. It includes the surface's relaxation afterwards, and no barrier to it was searched for.", "eV": {"r²SCAN+rVV10": 0.67, "CCSD(T) on a cluster": 0.55, "HSE06-D3(BJ)": 0.57, "rev-vdW-DF2": 0.57, "RPBE": 0.13, "ωB97M-V on a cluster": 0.58}, "agreement": "The slab's 3 methods with dispersion agree on the sign, and span 0.10 eV, or 15% of r²SCAN+rVV10's value. RPBE, without dispersion, has the same sign as r²SCAN+rVV10.", "zero_point_term_to_add_eV": {"r²SCAN+rVV10": -0.1}}], "notes": ["Where two minima follow each other on the path, the saddle between them wasn't located. They can differ in conformation or in bonding.", "A separate search over sites and conformers found no product of this equation alone that lies more than 0.05 eV below this path's.", "No rate is given, since the barrier or the vibrations that were calculated don't support one."], "states": {"about": "All of these are r²SCAN+rVV10's, unless a key names another method. An atom's number is its place in the cell, and a bonded neighbour is any atom within about 1.3 times the sum of the covalent radii, which at a saddle can be a mere contact. Energies count from the surface before the step, with any arriving gas far away. An imaginary wavenumber is from DFT's curvature along a direction that the optimiser's model gave, so its size is roughly a lower limit. Stiff vibrations are the harmonic ones above 1300 cm⁻¹, of the atoms around the reacting bonds alone. A slab's gap and edges are those of the whole thin slab at its k-points, surface states and underside included, so they aren't the material's own. Where a molecule has no bound empty level, its LUMO is a state of its box. The dipole is the whole cell's, and is positive where its positive end is on top. Bader's charges are from VASP's smooth valence density, in basins that critic2 found, and in tests lay up to 0.23 e from those of our DFT code (about 6% of Si's, and 10% of H's). ", "in_order": [{"state": "the surface before the step", "is": "a minimum", "lengths_Å": {"Si85–N99": 1.72}, "stiff_vibrations_per_cm": [3371], "bonded_neighbours_Å": {"Si85": "F157 1.61, N99 1.72, N79 1.73, N94 1.74", "N99": "H132 1.02, Si85 1.72, Si72 1.74"}, "bader_charges_e": {"Si85": 3.12, "N99": -2.0}, "gap_eV": {"r²SCAN+rVV10": 3.98, "HSE06-D3(BJ)": 4.41}, "band_edges_from_the_vacuum_eV": {"r²SCAN+rVV10": {"highest_filled": -4.52, "lowest_empty": -0.54}, "HSE06-D3(BJ)": {"highest_filled": -5.15, "lowest_empty": -0.74}}, "dipole_e_Å": 0.66, "angles_deg": {"Si85–N99–Si72": 129}}, {"state": "the first arriving gas", "is": "a molecule of HF", "lengths_Å": {"F158–H159": 0.92}, "stiff_vibrations_per_cm": [4055], "bonded_neighbours_Å": {"F158": "H159 0.92", "H159": "F158 0.92"}, "bader_charges_e": {"F158": -0.77, "H159": 0.77}, "homo_lumo_gap_eV": {"r²SCAN+rVV10": 9.72, "HSE06-D3(BJ)": 10.73}}, {"state": "the second arriving gas", "is": "a molecule of H₂O", "lengths_Å": {"O160–H161": 0.96}, "stiff_vibrations_per_cm": [1629, 3778, 3882], "bonded_neighbours_Å": {"O160": "H161 0.96, H162 0.96", "H161": "O160 0.96"}, "bader_charges_e": {"O160": -1.25, "H161": 0.62}, "homo_lumo_gap_eV": {"r²SCAN+rVV10": 7.19, "HSE06-D3(BJ)": 7.95}}, {"state": "the adsorbed complex", "is": "a minimum off the path, the lowest that was found with the gas whole, which may lie at another site", "energy_eV": -1.45, "lengths_Å": {"O160–H159": 4.17, "F158–H159": 1.02, "O160–H161": 0.97, "H159–N140": 1.48, "H162–N134": 1.93}, "stiff_vibrations_per_cm": [1678, 2188, 3396, 3450, 3574], "bonded_neighbours_Å": {"N134": "H136 1.02, H138 1.02, Si87 1.75", "N140": "H144 1.02, H146 1.02, Si89 1.76", "F158": "H159 1.02", "H159": "F158 1.02", "O160": "H161 0.97, H162 0.98", "H161": "O160 0.97", "H162": "O160 0.98"}, "bader_charges_e": {"N134": -1.62, "N140": -1.65, "F158": -0.81, "H159": 0.69, "O160": -1.33, "H161": 0.63, "H162": 0.64, "sum over the atoms from the gas": -0.18}, "gap_eV": {"r²SCAN+rVV10": 4.23, "HSE06-D3(BJ)": 4.8}, "dipole_e_Å": 0.05}, {"state": "the path's start", "is": "a minimum", "energy_eV": -1.19, "lengths_Å": {"Si85–F158": 4.62, "O160–H159": 1.51, "N99–H161": 3.06, "F158–H159": 0.98, "O160–H161": 0.97, "Si85–N99": 1.72}}, {"state": "the saddle", "is": "a saddle", "energy_eV": -0.11, "lengths_Å": {"Si85–F158": 3.44, "O160–H159": 1.17, "N99–H161": 1.11, "F158–H159": 1.19, "O160–H161": 1.57, "Si85–N99": 1.83}, "angles_deg": {"H159–F158–Si85": 66, "N99–Si85–F158": 82, "F158–H159–O160": 172, "H161–O160–H159": 108, "O160–H161–N99": 153, "Si85–N99–H161": 101}, "imaginary_wavenumber_per_cm": 239, "stiff_vibrations_per_cm": [1356, 1554, 1615, 2324, 2881, 3784], "bonded_neighbours_Å": {"Si85": "F157 1.59, N94 1.71, N79 1.72, N99 1.83", "N99": "H132 1.06, H161 1.11, Si85 1.83, Si72 1.84", "F158": "H159 1.19", "H159": "O160 1.17, F158 1.19", "O160": "H162 0.96, H159 1.17", "H161": "N99 1.11"}, "bader_charges_e": {"Si85": 3.12, "N99": -1.89, "F158": -0.82, "H159": 0.69, "O160": -1.28, "H161": 0.57}, "gap_eV": {"r²SCAN+rVV10": 4.35, "HSE06-D3(BJ)": 4.92}, "dipole_e_Å": -0.18}, {"state": "intermediate 1", "is": "a minimum", "energy_eV": -0.16, "lengths_Å": {"Si85–F158": 3.36, "O160–H159": 1.04, "N99–H161": 1.03, "F158–H159": 1.46, "O160–H161": 2.14, "Si85–N99": 1.85}}, {"state": "the path's end", "is": "a minimum", "energy_eV": -0.74, "lengths_Å": {"Si85–F158": 1.74, "O160–H159": 0.97, "N99–H161": 1.04, "F158–H159": 1.77, "O160–H161": 2.89, "Si85–N99": 1.94}, "stiff_vibrations_per_cm": [1599, 1661, 3105, 3132, 3598, 3691], "bonded_neighbours_Å": {"Si85": "F157 1.66, F158 1.74, N94 1.75, N79 1.84, N99 1.94", "N99": "H161 1.04, H132 1.04, Si72 1.79, Si85 1.94", "F158": "Si85 1.74", "H159": "O160 0.97", "O160": "H162 0.97, H159 0.97", "H161": "N99 1.04"}, "bader_charges_e": {"Si85": 3.15, "N99": -1.78, "F158": -0.86, "H159": 0.68, "O160": -1.34, "H161": 0.49}, "gap_eV": {"r²SCAN+rVV10": 4.01, "HSE06-D3(BJ)": 4.56}, "dipole_e_Å": 0.38}, {"state": "the surface after the step", "is": "a minimum", "lengths_Å": {"Si85–F158": 1.69, "N99–H161": 1.04, "Si85–N99": 1.97}, "stiff_vibrations_per_cm": [1605, 3088, 3153], "bonded_neighbours_Å": {"Si85": "F157 1.67, F158 1.69, N94 1.76, N79 1.84, N99 1.97", "N99": "H132 1.04, H161 1.04, Si72 1.78, Si85 1.97", "F158": "Si85 1.69", "H161": "N99 1.04"}, "bader_charges_e": {"Si85": 3.15, "N99": -1.79, "F158": -0.86, "H161": 0.51}, "gap_eV": {"r²SCAN+rVV10": 3.83, "HSE06-D3(BJ)": 4.38}, "band_edges_from_the_vacuum_eV": {"r²SCAN+rVV10": {"highest_filled": -4.57, "lowest_empty": -0.74}, "HSE06-D3(BJ)": {"highest_filled": -5.18, "lowest_empty": -0.8}}, "dipole_e_Å": 0.61}, {"state": "the leaving gas", "is": "a molecule of H₂O", "lengths_Å": {"O160–H159": 0.96}, "stiff_vibrations_per_cm": [1632, 3778, 3882], "bonded_neighbours_Å": {"H159": "O160 0.96", "O160": "H159 0.96, H162 0.96"}, "bader_charges_e": {"H159": 0.61, "O160": -1.23}, "homo_lumo_gap_eV": {"r²SCAN+rVV10": 7.2, "HSE06-D3(BJ)": 7.96}}]}, "structures": {"about": "Positions in Å of the reacting groups and the atoms that hold them, with the vacuum along +z. The minima and saddles are r²SCAN+rVV10's. The slab is periodic in its plane, so two bonded atoms may be printed a cell apart.", "the path's start": "Si72 -1.24 2.50 11.52; N79 2.06 1.44 11.50; Si85 1.59 2.38 12.86; N94 2.28 3.96 13.05; N99 -0.13 2.54 12.86; H132 -0.47 3.18 13.57; F157 2.03 1.57 14.20; F158 2.45 4.93 16.62; H159 1.81 4.19 16.52; O160 0.72 3.22 16.13; H161 1.16 2.50 15.64; H162 0.34 3.81 15.44", "the saddle": "Si72 -1.27 2.49 11.53; N79 2.05 1.44 11.48; Si85 1.69 2.38 12.87; N94 2.29 3.97 12.97; N99 -0.13 2.58 12.97; H132 -0.25 3.57 13.33; F157 2.12 1.50 14.13; F158 1.53 3.62 16.08; H159 0.71 2.79 15.83; O160 -0.20 2.12 15.53; H161 -0.34 2.16 13.97; H162 -0.94 2.61 15.90", "the path's end": "Si72 -1.29 2.50 11.46; N79 1.99 1.44 11.58; Si85 1.70 2.31 13.17; N94 2.33 3.94 13.03; N99 -0.21 2.51 12.89; H132 -0.37 3.40 13.40; F157 2.77 1.27 13.91; F158 1.13 2.50 14.80; H159 0.77 0.90 15.48; O160 0.43 -0.01 15.47; H161 -0.67 1.86 13.56; H162 0.96 -0.43 14.78"}, "run_times": ["search for the lowest product with the learned potential PET-MAD and D3(BJ), 3 runs (159 to 162 atoms): 604 to 1,029 s each on 16 vCPUs (AMD EPYC).", "search for the step's paths with the learned potential PET-MAD and D3(BJ) (162 atoms): 14,166 s on 16 vCPUs (AMD EPYC).", "starts for a second search with the learned potential PET-MAD and D3(BJ) (162 atoms): 367 s on 8 vCPUs (AMD EPYC).", "searches for saddles and their ends with a learned potential, and not DFT (162 atoms): 109 s on one shared H100.", "single points on a second search's paths with the learned potential PET-MAD and D3(BJ) (162 atoms): 112 s on 4 vCPUs (AMD EPYC).", "first guesses at the step's saddles with the learned potential PET-MAD and D3(BJ) (159 atoms): 781 s on 16 vCPUs (AMD EPYC).", "relaxations with a learned potential, and not DFT (159 atoms): 25 s on one shared H100.", "checks of the proposed structures with the learned potential PET-MAD and D3(BJ) (159 atoms): 31 s on 8 vCPUs (AMD EPYC).", "search for adsorbed complexes with the learned potential PET-MAD and D3(BJ), 3 runs (162 atoms): 759 to 1,019 s each on 16 vCPUs (AMD EPYC, Intel Xeon).", "single points of a molecule or a capped cluster in HSE06-D3(BJ), ωB97M-V, r²SCAN+rVV10, in a triple-zeta basis, in PySCF, 8 runs (2 to 19 atoms): 10 to 128 s each on 8 vCPUs (AMD EPYC, Intel Xeon).", "CCSD(T) of a molecule or a capped cluster in a triple-zeta basis, with MP2 in a quadruple-zeta one, in PySCF, 4 runs (2 to 14 atoms): 6 to 153 s each on 8 vCPUs (AMD EPYC, Intel Xeon).", "CCSD(T) of a molecule or a capped cluster in a triple-zeta basis, with MP2 in a quadruple-zeta one, in PySCF, 4 runs (16 to 19 atoms): 187 to 515 s each on 16 vCPUs (AMD EPYC, Intel Xeon)."]}